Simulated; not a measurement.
{"formula": "Hf2Co3Ni4", "space_group": "Fmmm", "property": "relaxed structure and formation energy", "method": {"name": "r²SCAN", "program": "dft", "known_error": "On magnetic metals in our tests, it missed measured formation enthalpies by 0.08 eV per atom and volumes by 2% on average. Its competing phases and elements may have used any of our builds. Put on one zero, their energies agreed within 0.13 meV per atom in nine of ten, but about one magnetic run in fifty ended in another state."}, "notes": ["A learned potential took the relaxation's first steps, and DFT finished it. No distortion of lower symmetry was looked for, except any that an order of spins or orbitals brings, so the crystal may be unstable against one.", "The values with spin–orbit coupling rest on a further run, with no atom moved and the spins started along c. All the others leave it out.", "The hull is built from a list of measured and predicted phases of these elements, in the same method. Most of those were relaxed by a learned potential and then loosely by DFT, which in a few left the potential's cell as it was.", "In our tests the cohesive energies of 22 transition metals missed by 0.4 eV per atom on average, and a compound carries its elements' errors in proportion.", "The states at the Fermi level are averaged over about 0.1 eV.", "A label such as Co1 counts that element's sites, in the structure's order.", "The formation energy is relative to hcp Hf, ferromagnetic fcc Co (lower in r²SCAN than its usual form) and ferromagnetic fcc Ni.", "Our list of phases has no other structure of this formula, so none was compared.", "r²SCAN puts the magnetic metals Cr, Fe and Co too low in energy beside many of their compounds, so one that has been made can seem unstable, most of all where that element is among its competing phases. In our tests, the formation energies of CoSb, Co₂P, Zr₂Co, HfCo₂, FeGe, FeSi and Cr₃Si lay about 0.1 to 0.2 eV per atom above measured ones, but those of Pt's alloys with Cr or Fe (CrPt₃, FePt, FePt₃ and Fe₃Pt) lay about as far below.", "r²SCAN can give a metal moments that are too large, or that the real one lacks, and can choose the wrong order."], "caution": "Some of these results are doubtful; see the notes after them.", "values": {"formation_energy_eV_per_atom": -0.345, "energy_above_hull_meV_per_atom": 27, "cohesive_energy_eV_per_atom": 5.4, "band_gap_eV": 0.0, "states_at_fermi_level_per_eV_per_atom": 0.7, "unenhanced_sommerfeld_coefficient_mJ_per_K2_per_mol_of_atoms": 1.65, "density_g_per_cm3": 11.26, "volume_Å3_per_atom": 12.59, "magnetic_order": "antiferromagnetic", "kind_of_order_is_decided_in_this_method": false, "net_moment_μB_per_formula_unit": 0.0, "formation_energy_with_spin_orbit_eV_per_atom": -0.349, "band_gap_with_spin_orbit_eV": 0.0, "states_at_fermi_level_with_spin_orbit_per_eV_per_atom": 0.7, "dimensions_of_bonding": 3, "is_polar": false, "nearest_neighbours_Å": {"Co–Co": 2.28, "Ni–Ni": 2.34, "Hf–Ni": 2.68}, "neighbours": {"Hf": "8 Ni (2 at 2.68, 4 at 2.69 and 2 at 2.79 Å), 6 Co (2 at 2.81 and 4 at 2.87 Å) and 1 Hf at 3.29 Å", "Co1": "4 Co at 2.35 Å, 4 Ni at 2.49 Å and 4 Hf at 2.81 Å [icosahedron]", "Co2": "4 Co (2 at 2.28 and 2 at 2.35 Å), 4 Ni at 2.49 Å and 4 Hf at 2.87 Å [icosahedron]", "Ni": "6 Ni (1 at 2.34 and 5 at 2.68 to 2.95 Å), 3 Co at 2.49 Å and 4 Hf (1 at 2.68, 2 at 2.69 and 1 at 2.79 Å)"}, "lowest_mixture_of_other_formulas": [{"formula": "HfNi3", "space_group": "P6_3/mmc", "share_of_atoms": 0.593, "formation_energy_eV_per_atom": -0.501}, {"formula": "Hf6Co23", "space_group": "Fm-3m", "share_of_atoms": 0.358, "formation_energy_eV_per_atom": -0.211, "structure_is_from": "the Materials Project"}, {"formula": "Co", "share_of_atoms": 0.049}], "energy_above_that_mixture_meV_per_atom": 27}, "structure": {"cell": {"a": 4.565, "b": 8.2, "c": 12.111}, "sites": [["Hf", "8i", 0, 0, 0.3642], ["Co", "4a", 0, 0, 0], ["Co", "8e", 0.25, 0.25, 0], ["Ni", "16m", 0, 0.1638, 0.1731]], "relaxed_in": "r²SCAN", "before_relaxation": {"source": "a calculated one from the Alexandria database", "space_group": "Fmmm", "cell": {"a": 4.592, "b": 8.274, "c": 12.129}, "sites": [["Hf", "8i", 0, 0, 0.3649], ["Co", "4a", 0, 0, 0], ["Co", "8e", 0.25, 0.25, 0], ["Ni", "16m", 0, 0.1638, 0.1717]]}}, "notes_on_the_results": {"notes": ["The relaxed crystal is itself among the listed phases, one from Alexandria.", "The magnetic order is undecided, since the lowest states are too close to rank with confidence."]}, "run_times": {"relaxation_and_ground_state": ["The learned potential PET-OMat, first guess at the structure, which DFT may not use (9 atoms): 10 s on 4 vCPUs (AMD EPYC).", "r²SCAN single point, 5 runs (9 atoms): from 18 s (480 k-points, light settings) to 65 s (480 k-points, spin-polarised, light settings) on 4 vCPUs (Intel Xeon), summing to 3.0 min.", "r²SCAN single point, 11 runs (spin-polarised): from 10 s to 83 s (both of those: 18 atoms, 240 k-points, light settings) on 16 vCPUs, summing to 5.7 min.", "r²SCAN relaxation, 3 runs (spin-polarised): from 27 s (9 atoms, 324 k-points, 5 steps) to 1.9 min (18 atoms, 162 k-points, 6 steps) on 16 vCPUs (Intel Xeon), summing to 3.2 min.", "r²SCAN single point with band energies (18 atoms, 384 k-points, bands at 177 k-points, spin-polarised): 74 s on 16 vCPUs (Intel Xeon).", "r²SCAN single point with density of states (18 atoms, 96 k-points, 768-point k-mesh for the density of states, spin-polarised): 32 s on 16 vCPUs (Intel Xeon).", "r²SCAN+SOC single point with density of states (18 atoms, 96 k-points, 768-point k-mesh for the density of states): 2.5 min on 16 vCPUs (Intel Xeon).", "Together these used 3.7 vCPU-hours."]}}